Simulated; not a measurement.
{"formula": "SrHPO3·H2O", "space_group": "P2_1/c", "property": "relaxed structure and formation energy", "method": {"name": "r²SCAN+rVV10", "program": "dft", "known_error": "On layered crystals in our tests, it missed measured formation enthalpies by 0.08 eV per atom and volumes by 1.9% on average. Its competing phases and elements may have used any of our builds. Put on one zero, their energies agreed within 0.13 meV per atom in nine of ten, but about one magnetic run in fifty ended in another state."}, "notes": ["The hull is built from a list of measured and predicted phases of these elements, in the same method. Most of those were relaxed by a learned potential and then loosely by DFT, which in a few left the potential's cell as it was.", "The formation energy leaves out zero-point energy, which matters with so much hydrogen.", "A label such as H1 counts that element's sites, in the structure's order.", "Our list of phases has no other structure of this formula, so none was compared.", "The gap in r²SCAN+rVV10 is typically 20 to 30% too narrow, by our tests."], "values": {"formation_energy_eV_per_atom": -2.038, "energy_above_hull_meV_per_atom": 28, "cohesive_energy_eV_per_atom": 4.69, "band_gap_eV": 6.44, "gap_is_direct": false, "least_direct_gap_eV": 6.48, "density_g_per_cm3": 3.05, "volume_Å3_per_atom": 11.22, "magnetic_order": "none", "dimensions_of_bonding": 2, "is_polar": false, "nearest_neighbours_Å": {"H–O": 0.98, "H–P": 1.41, "P–O": 1.52, "Sr–O": 2.48}, "neighbours": {"Sr": "8 O (7 at 2.48 to 2.69 and 1 at 3.03 Å) [1 more O at 3.41 Å]", "H1": "1 O at 0.98 Å, facing 1 O at 1.76 Å (O–H···O 154°)", "H2": "1 P at 1.41 Å", "H3": "1 O at 0.99 Å, facing 1 O at 1.71 Å (O–H···O 173°)", "P": "1 H at 1.41 Å and 3 O (1 at 1.52, 1 at 1.53 and 1 at 1.54 Å)", "O1": "1 P at 1.54 Å and 3 Sr (1 at 2.56, 1 at 2.62 and 1 at 2.69 Å)", "O2": "1 P at 1.53 Å and 2 Sr at 2.53 and 2.62 Å", "O3": "1 P at 1.52 Å and 1 Sr at 2.48 Å", "O4": "2 H at 0.98 and 0.99 Å (104° apart) and 2 Sr at 2.58 and 3.03 Å (Sr–O–Sr 101°)"}, "shortest_distances_of_other_pairs_Å": {"Sr–P": 3.24}, "lowest_mixture_of_other_formulas": [{"formula": "SrHPO4", "space_group": "Pbca", "share_of_atoms": 0.778, "formation_energy_eV_per_atom": -2.655, "structure_is_from": "the Materials Project"}, {"formula": "H2", "space_group": "I4/mmm", "share_of_atoms": 0.222, "formation_energy_eV_per_atom": -0.004, "structure_is_from": "the Materials Project"}], "energy_above_that_mixture_meV_per_atom": 28}, "measured": ["Measured at an unlisted temperature: a = 7.591 Å, b = 7.050 Å, c = 8.216 Å and β = 108.46° (Phosphorus, Sulfur, Silicon and Related Elements 176, 83, 2001; COD 1534897). The relaxed volume is 3.1% smaller. In the measured cell, the relaxed fractional coordinates put every atom but H within 0.08 Å of its measured place, and every H within 0.38 Å. A measured place of H is often rough, above all where it was found with X-rays, which hardly see H and put it too near the atom that it is bonded to.", "Measured: volume 11.58 Å³/atom (diffraction)."], "structure": {"cell": {"a": 7.387, "b": 7.031, "c": 8.178, "beta": 107.97}, "sites": [["Sr", "4e", 0.1284, 0.1464, 0.3414], ["H", "4e", 0.3052, 0.0476, 0.7242], ["H", "4e", 0.4001, 0.7453, 0.5005], ["H", "4e", 0.4942, 0.1233, 0.7022], ["P", "4e", 0.2302, 0.6599, 0.5069], ["O", "4e", 0.0725, 0.6891, 0.9564], ["O", "4e", 0.1818, -0.0017, 0.8716], ["O", "4e", 0.269, 0.5905, 0.6904], ["O", "4e", 0.3546, 0.1319, 0.6522]], "relaxed_in": "r²SCAN+rVV10", "before_relaxation": {"source": "a measured one from the Crystallography Open Database", "space_group": "P2_1/c", "cell": {"a": 7.591, "b": 7.05, "c": 8.216, "beta": 108.46}, "sites": [["Sr", "4e", 0.1254, 0.1428, 0.3446], ["H", "4e", 0.335, 0.031, 0.698], ["H", "4e", 0.381, 0.731, 0.495], ["H", "4e", 0.468, 0.118, 0.69], ["P", "4e", 0.2255, 0.6539, 0.5065], ["O", "4e", 0.0725, 0.6951, 0.9571], ["O", "4e", 0.1776, 0.0032, 0.8712], ["O", "4e", 0.2672, 0.5828, 0.6892], ["O", "4e", 0.3558, 0.1216, 0.6498]]}}, "notes_on_the_results": {"notes": ["DFT reaches this structure both by itself and after a learned potential has taken the relaxation's first steps. No distortion of lower symmetry was looked for, except any that an order of spins or orbitals brings, so the crystal may be unstable against one.", "Through its 8 O, Sr shares edges with 5 Sr and 1 P, and corners with 4 P. Through its 3 O, P shares an edge with 1 Sr, and corners with 4 Sr.", "The strongest bonds, judged by their lengths, form layers, and the shortest contact between those is H–O at 1.71 Å. Between atoms other than H it is O–O at 2.70 Å.", "The formation energy is relative to fcc Sr (ferromagnetic in r²SCAN+rVV10, unlike the real metal; the moments lower that metal by about 8 meV per Sr atom), H₂ molecules, black P (measured enthalpies usually start from red P or else from white P, which lies higher) and O₂ molecules.", "The relaxed crystal is itself among the listed phases, one from the Materials Project, and the Materials Project or the COD lists a sample in its space group.", "No moments survive from a start with parallel spins.", "The band gap is indirect, from the zone-boundary point k = (0.5, 0, 0) to Γ. The least direct gap lies at Γ. Here k is in the reciprocal axes of the conventional cell."]}, "run_times": {"relaxation_and_ground_state": ["The learned potential PET-MAD, first guess at the structure, which DFT may not use (36 atoms): 22 s on 4 vCPUs (AMD EPYC).", "r²SCAN+rVV10 single point, 2 runs (36 atoms, 24 k-points, spin-polarised): 10 to 13 s each on 16 vCPUs (AMD EPYC).", "r²SCAN+rVV10 relaxation, 4 runs (36 atoms): from 12 s (3×3×3 k-mesh, 5 steps) to 25 s (24 k-points, 10 steps) on 16 vCPUs (AMD EPYC), summing to 71 s.", "r²SCAN+rVV10 single point with band energies, 2 runs (36 atoms, 24 k-points): 8 s (bands at 20 k-points) and 21 s (bands at 85 k-points) on 16 vCPUs (AMD EPYC).", "Together these used 34 vCPU-minutes."]}}